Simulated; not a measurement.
{"formula": "Ag2TeSe2S", "space_group": "Cc", "property": "electronic permittivity and Born charges", "method": {"name": "HSE06 perturbation theory, with the ions held, on the structure from r²SCAN+rVV10", "program": "dft", "known_error": "In our tests of HSE06 on 19 crystals without moments, the electronic permittivity was typically 2% from the measured one, and at worst 35% too low."}, "notes": ["The indices and the reflectance, at normal incidence, hold well below the gap and above the vibrations, and the polarisability is by Clausius and Mossotti's relation. A single permittivity is a mean over directions, and the single index and the reflectance follow from the mean electronic permittivity. The principal indices are listed lowest first, and the birefringence is their spread.", "Tensors have x along a and y in the plane of a and b, and a Born tensor is that of the atom at its site's listed position, with a row for each direction of the field. An element's sites are numbered in the structure's order.", "The structure's stability wasn't tested in HSE06.", "The values leave out spin–orbit coupling.", "The remaining notes are on the crystal's structure and ground state.", "r²SCAN+rVV10 puts Cu's and Ag's filled d levels too high, so such a compound's gap is typically 0.6 to 1.1 eV too narrow, and can close."], "caution": "Some of these results are doubtful; see the notes after them.", "values": {"electronic_permittivity": 10.9, "refractive_index": 3.3, "principal_refractive_indices": [3.17, 3.349, 3.377], "birefringence": 0.207, "reflectance_below_the_gap": 0.286, "electronic_polarisability_Å3_per_formula_unit": 26.0, "electronic_permittivity_tensor": [[11.3, 0, -0.3], [0, 11.2, 0], [-0.3, 0, 10.1]], "born_charges_e": [{"site": "Ag1", "mean": 1.31, "tensor": [[1.46, 0.12, 0.21], [-0.04, 1.34, 0.13], [-0.03, 0.06, 1.12]]}, {"site": "Ag2", "mean": 1.3, "tensor": [[1.48, 0.11, -0.19], [-0.21, 1.33, 0.19], [0.14, 0.2, 1.1]]}, {"site": "Te", "mean": 3.31, "tensor": [[3.64, -0.32, -0.96], [0.04, 3.44, -0.18], [-0.82, -0.09, 2.84]]}, {"site": "Se1", "mean": -1.94, "tensor": [[-2.31, 0.06, 0.49], [0.13, -1.64, 0.23], [0.26, 0.29, -1.87]]}, {"site": "Se2", "mean": -1.94, "tensor": [[-2.21, 0.03, 0.68], [0.03, -1.64, 0.48], [0.52, 0.13, -1.98]]}, {"site": "S", "mean": -2.03, "tensor": [[-2.05, 0.87, -0.22], [0.89, -2.83, 0.72], [-0.07, 0.42, -1.22]]}]}, "structure": {"cell": {"a": 6.983, "b": 11.809, "c": 7.485, "beta": 113.1}, "sites": [["Ag", "4a", 0, 0.0753, 0], ["Ag", "4a", 0.0238, 0.2635, 0.5099], ["Te", "4a", 0.4996, 0.0958, 0.4971], ["Se", "4a", 0.2488, 0.3889, 0.8168], ["Se", "4a", 0.2507, 0.0569, 0.7851], ["S", "4a", 0.2896, 0.2554, 0.3453]], "relaxed_in": "r²SCAN+rVV10", "starting_structure": "a calculated one from the Open Quantum Materials Database"}, "ground_state": {"method": "r²SCAN+rVV10", "program": "dft", "energy_above_hull_meV_per_atom": 3, "magnetic_order": "none"}, "notes_on_the_results": {"notes": ["Those differ slightly, which adds to the error of any difference between the runs, and can by itself fail a check.", "The field's first k-mesh was too coarse, so HSE06's response is from a finer one.", "Where the gap without exact exchange is narrow or closed, as it is here, HSE06's electronic permittivity can be far off.", "The remaining notes are on the crystal's structure and ground state.", "The crystal's relaxation moved far from the starting structure."]}, "run_times": {"this_property": ["HSE06 single point (12 atoms, 32 k-points): 31 s on 16 vCPUs (AMD EPYC).", "HSE06 DFPT permittivity and Born charges with their ground state (12 atoms, 32 k-points): 11 min on 32 vCPUs (AMD EPYC).", "r²SCAN DFPT permittivity and Born charges with their ground state (12 atoms, 32 k-points): 1.9 min on 16 vCPUs (AMD EPYC).", "r²SCAN DFPT permittivity and Born charges with their ground state (12 atoms, 135 k-points, further k-points of its own for the field's response): 2.6 min on 16 vCPUs (AMD EPYC).", "HSE06 DFPT permittivity and Born charges with their ground state (12 atoms, 5×5×5 k-mesh, further k-points of its own for the field's response): 5.8 min on 32 vCPUs (AMD EPYC).", "Together these used 10 vCPU-hours."]}}